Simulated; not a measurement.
{"formula": "Sr4CaO5", "space_group": "I4/m", "property": "point defect", "of": {"defect": "interstitial O"}, "method": {"name": "HSE06 supercell at one k-point, with the atoms held where r²SCAN left them after a search in PBEsol, and corrected for its size", "program": "VASP 6.6.1, with our DFT code for the band gap and the permittivities, and pydefect 0.10.1 for the correction", "known_error": "This sort of defect wasn't checked systematically, but donors' levels deeper than 0.1 eV were 0.3 eV from measured ones on average, and anion vacancies' 0.5 eV."}, "notes": ["Charges from +2 to −2 were calculated, in a supercell of 50 atoms whose images lie 9.5 Å apart. There, at one mean-value k-point, away from Γ, VASP relaxed 16 defect structures with PBEsol, and then, with r²SCAN, the best at each charge that the defect held. A relaxation stops, often at its first step in the second functional, once it is predicted to gain under 4 meV more in the first or 8 meV in the second, and that gain is counted. One that runs out of steps may have up to 50 meV left. The size correction (after Kumagai and Oba) uses a static permittivity of 18 to 23 by axis.", "Each charge's spin was chosen at a k-point that splits degenerate levels, and in PBEsol unless another came close there, so a higher one may be the true one. Only its likeliest places were calculated, so a lower one may have been missed. Only the nearest neighbours are listed, so longer bonds may be left out.", "The remaining notes are on the crystal's structure and ground state.", "The gap in r²SCAN is typically 20 to 30% too narrow, by our tests."], "caution": "Some of these results are doubtful; see the notes after them.", "values": {"host_band_gap_eV": 4.89, "stable_charges": [0, -2], "further_charges_may_be_stable": true, "transition_levels": [{"charges": "0/-2", "above_valence_band_eV": 3.22, "below_conduction_band_eV": 1.67}]}, "structure": {"cell": {"a": 8.044, "c": 5.101}, "sites": [["Sr", "8h", 0.2021, 0.3995, 0], ["Ca", "2a", 0, 0, 0], ["O", "2b", 0, 0, 0.5], ["O", "8h", 0.0952, 0.7102, 0]], "relaxed_in": "r²SCAN", "starting_structure": "a calculated one from the Alexandria database"}, "ground_state": {"method": "r²SCAN", "program": "our DFT code", "energy_above_hull_meV_per_atom": 20, "magnetic_order": "none"}, "notes_on_the_results": {"notes": ["VASP then ran HSE06 on five of the defect's structures and on the perfect cell, with the atoms held. Those are the states that were stable in r²SCAN or might become so, and the hybrid hasn't tested any other charge. The valence-band top is the perfect cell's highest level, moved by r²SCAN's step from its k-point to the true top, and the gap of 4.9 eV is HSE06's by our DFT code.", "A charge of +1 isn't counted, since its last carriers may belong to the host, and stay near the defect only in so small a cell. But it may be a real state of the defect.", "As the Fermi level rises through the gap, the defect's charge seems to go from +1 to 0, then −2. (+1/0) isn't settled, and came out 0.05 eV above the valence-band top and 4.83 eV below the conduction-band bottom. (0/−2) lies 3.22 eV above the valence-band top and 1.67 eV below the conduction-band bottom. It takes more than one electron at once (negative U), and there the charge −1 lies 0.68 eV higher.", "Counting from the valence-band top, the study from r²SCAN's energies, in the same gap, has (0/−2) at 3.15 eV.", "At a charge of −2, it has 4 Sr at 2.21 Å and 4 O at 2.68 Å. At a charge of 0, it has 1 O at 1.45 Å, and one O atom has moved 0.7 Å away from it. At a charge of +1, with one unpaired electron and 59% of the atoms' spin on seven O, it has 1 O at 1.44 Å, and one O atom has moved 0.7 Å away from it.", "At a charge of +2, HSE06 leaves a force of 1.6 eV/Å, net of any in the perfect cell, on an atom of a localised state that misses being stable by 0.10 eV, so that state might gain up to some tenths of an eV by relaxing.", "HSE06 often makes so wide a gap too narrow, by a few tenths of an eV or, in the widest, by over 2 eV, so levels may lie further from one edge or both than is given, and one just inside the true gap may be missed."]}, "run_times": {"this_property": ["Our DFT code, r²SCAN single point (10 atoms, 48 k-points): 6 s on 4 vCPUs (AMD EPYC).", "Our DFT code, HSE06 single point with band energies (10 atoms, 45 k-points, bands at 2 k-points): 27 s on 16 vCPUs (AMD EPYC).", "Our DFT code, r²SCAN single point with band energies (10 atoms, 6×6×6 k-mesh, bands at 4 k-points): 10 s on 4 vCPUs (AMD EPYC).", "Our DFT code, r²SCAN DFPT Γ-point phonons, permittivity and Born charges with their ground state (10 atoms, 48 k-points, further k-points of its own for the field's response): 15 s on 16 vCPUs (AMD EPYC).", "pydefect, finite-size charge corrections, 19 runs: 2 to 4 s each on 4 vCPUs (AMD EPYC), summing to 56 s.", "Its runs, timed or not, include those on the perfect crystal, and the semilocal search for the defect's structures."]}}